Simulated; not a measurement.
{"formula": "Ca2SnS4", "space_group": "Pnma", "property": "surface energy and band edges", "of": {"face": "(1 2 1)", "termination": "S, with 2 S at 0.56 Å beneath it as cut"}, "method": {"name": "r²SCAN+rVV10 on a slab, with HSE06 for the band edges that are marked so", "program": "dft", "known_error": "In our tests on ten faces, ionisation energies were on average 0.4 eV off in HSE06 and 0.8 in r²SCAN, and up to 1.1 and 1.7 too low (MgO), and seven faces' affinities 0.3 and 0.4 eV off on average, and up to 0.9 and 1.2; the surface energy is untested."}, "notes": ["The band edges are the crystal's own, and leave out the face's states in the gap.", "The cut isn't flat, but goes round some atoms.", "The cut breaks 9.1 Ca–S (2.81 to 2.89 Å) and 0.9 Sn–S (2.41 Å) bonds per nm², for the two new faces together.", "The slab is bare and stoichiometric. A learned potential (PET-OMat) chose its cut and starting positions, from which r²SCAN+rVV10 relaxed it, with its middle held. A reconstruction may have been missed.", "The values leave out spin–orbit coupling.", "The remaining notes are on the crystal's structure and ground state.", "The gap in r²SCAN+rVV10 is typically 20 to 30% too narrow, by our tests."], "caution": "Some of these results are doubtful; see the notes after them.", "structure": {"cell": {"a": 13.862, "b": 8.155, "c": 6.542}, "sites": [["Ca", "4a", 0, 0, 0], ["Ca", "4c", 0.2284, 0.25, 0.4908], ["Sn", "4c", 0.4071, 0.25, 0.915], ["S", "4c", 0.0653, 0.25, 0.7393], ["S", "4c", 0.407, 0.25, 0.2766], ["S", "8d", 0.1695, 0.5212, 0.2485]], "relaxed_in": "r²SCAN+rVV10", "starting_structure": "a calculated one from the Materials Project", "slab": {"atoms": 168, "thickness_A": 20.1, "surface_cell": {"a": 15.33, "b": 15.42, "gamma": 111.2}}}, "values": {"surface_energy_J_per_m2": 0.65, "ionisation_energy_eV": 6.5, "electron_affinity_eV": 3.73, "ionisation_energy_hse06_eV": 6.89, "electron_affinity_hse06_eV": 3.45, "gap_at_face_eV": 1.82, "filled_surface_states_above_valence_top_eV": 0.85, "empty_surface_states_below_conduction_bottom_eV": 0.11, "tensile_surface_stress_averaged_over_directions_N_per_m": 0.2, "outer_atoms_move_out_from_slab_middle_A": {"S": -0.29}}, "ground_state": {"method": "r²SCAN+rVV10", "program": "dft", "energy_above_hull_meV_per_atom": 22, "magnetic_order": "none"}, "notes_on_the_results": {"notes": ["Relaxing moves S atoms by up to 1.6 Å, so the values are of a face that has rearranged, and may no longer end as it was cut."]}, "run_times": {"this_property": ["The learned potential PET-OMat, first guess at the structure, which DFT may not use (28 atoms): 11 s on 4 vCPUs (Intel Xeon).", "The learned potential PET-OMat, screening and relaxations of candidate slabs, 3 runs (at most 128 atoms): from 2.4 min (1 face) to 12 min (13 faces) on 16 vCPUs (AMD EPYC), summing to 18 min.", "r²SCAN+rVV10 relaxation in a fixed cell, 9 runs (cell with vacuum): from 24 s (28 atoms, 6 k-points, 5 steps) to 7.7 min (168 atoms, 4 k-points, 8 steps) on 16 vCPUs (AMD EPYC), summing to 28 min.", "r²SCAN+rVV10 single point, 15 runs: from 14 s (28 atoms, 32 k-points) to 4.2 min (168 atoms, 4 k-points, cell with vacuum) on 16 vCPUs (AMD EPYC), summing to 22 min.", "r²SCAN+rVV10 single point, 3 runs (28 atoms): from 27 s to 30 s (both of those: 24 k-points) on 4 vCPUs (AMD EPYC), summing to 85 s.", "r²SCAN+rVV10 single point with band energies, 4 runs (cell with vacuum): from 98 s (56 atoms, 12 k-points, bands at 16 k-points) to 11 min (168 atoms, 4 k-points, bands at 12 k-points) on 16 vCPUs (AMD EPYC), summing to 25 min.", "r²SCAN+rVV10 single point with band energies (28 atoms, 18 k-points, bands at 1 k-point): 25 s on 4 vCPUs (AMD EPYC).", "HSE06 single point with band energies (28 atoms, 18 k-points, bands at 1 k-point): 30 s on 32 vCPUs (AMD EPYC).", "HSE06 single point, 3 runs (cell with vacuum): from 4.8 min (28 atoms, 4 k-points) to 9.0 min (56 atoms, 2 k-points) on 16 vCPUs (AMD EPYC), summing to 22 min.", "HSE06 single point (112 atoms, 1 k-point, cell with vacuum): 2.2 h on 32 vCPUs (Intel Xeon).", "Together these used 103 vCPU-hours.", "These runs were for 5 cuts of its faces together."]}}